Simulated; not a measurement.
{"formula": "Rh3AuGa2", "space_group": "P4/mmm", "property": "electric field gradients and quadrupole couplings", "method": {"name": "r²SCAN", "program": "dft", "known_error": "These runs use's own PAW data, which differ from the ground state's."}, "notes": ["The gradients are for atoms at rest. Vzz is the tensor's principal value of largest size. A coupling is the size of eQVzz/h, for the isotope's tabulated quadrupole moment Q (Stone, IAEA, INDC(NDS)-0833, 2021). A site's number counts its element's sites in the structure's order.", "Spin–orbit coupling is left out, which can move the gradients at and beside Au. In our tests it moved some heavy elements' by next to nothing, and Bi's in Bi₂Se₃ by over half."], "caution": "Some of these results are doubtful; see the notes after them.", "values": {"sites": {"Rh1": {"Vzz_1e21_V_per_m2": -0.49, "asymmetry": 0.0}, "Rh2": {"Vzz_1e21_V_per_m2": 1.47, "asymmetry": 0.0}, "Au": {"Vzz_1e21_V_per_m2": 4.28, "asymmetry": 0.0, "Vzz_axis": "along c", "isotope": "197Au", "quadrupole_coupling_size_MHz": 56.6, "highest_NQR_line_MHz": 28.3}, "Ga": {"Vzz_1e21_V_per_m2": 0.25, "asymmetry": 0.0, "isotope": "69Ga", "quadrupole_coupling_size_MHz": 1.05, "highest_NQR_line_MHz": 0.526}}}, "structure": {"cell": {"a": 2.983, "c": 9.631}, "sites": [["Rh", "1a", 0, 0, 0], ["Rh", "2g", 0, 0, 0.3029], ["Au", "1d", 0.5, 0.5, 0.5], ["Ga", "2h", 0.5, 0.5, 0.1607]], "relaxed_in": "r²SCAN", "starting_structure": "a calculated one from the Alexandria database"}, "ground_state": {"method": "r²SCAN", "program": "dft", "energy_above_hull_meV_per_atom": 12, "magnetic_order": "none"}, "notes_on_the_results": {"notes": ["By Löwdin's projections in the DFT code, Au's d orbitals hold 9.69 electrons, and dxy + dx²−y² − (dxz + dyz)/2 − dz² is +0.03, with z along the axis of Vzz. These counts move charge from anions to cations, so they compare only between sites with like neighbours, and to about 0.03 electron. A positive imbalance makes Vzz more positive, but uneven p orbitals, which aren't counted, often outweigh it.", "The gradient at Au is less sure than the known error says. Those of linear gold(I) were 11 to 38% too small, and those of square-planar gold(III) up to 1.9 mm/s off, most of all where the measured one is near zero.", "At Rh1, Rh2 and Ga, a coarser mesh of k-points may change the gradient by up to a quarter, or by 0.04 × 10²¹ V/m² where it is small."]}, "run_times": {"this_property": ["r²SCAN single point with electric field gradients (6 atoms, 4,332 k-points): 85 s on 4 vCPUs (Intel Xeon).", "r²SCAN single point with electric field gradients on a coarser k-mesh as a check (6 atoms, 2,250 k-points): 25 s on 4 vCPUs (Intel Xeon).", "r²SCAN single point (6 atoms, 1,014 k-points): 14 s on 4 vCPUs (AMD EPYC).", "Together these used 8.3 vCPU-minutes."]}}